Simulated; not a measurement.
{"step": "Cu(hfac)2* + H* → Cu(hfac)* + Hhfac*", "abbreviations": {"Hhfac": "hexafluoroacetylacetone (enol), C5H2O2F6", "hfac": "hexafluoroacetylacetonate, C5HO2F6"}, "face": "Cu(111)", "about": "Part of a network of reactions for the thermal atomic layer deposition of Cu on itself. The slab was cut from the crystal at rev-vdW-DF2's lattice (a = 3.608 Å), and is 6.2 Å thick, with its lowest 50% of atoms held. In rev-vdW-DF2's tests of this slab with Cl, CO and an adatom, a finer k-mesh than the energies' moved an energy of adsorption by up to 0.02 eV (1.4%), a wider cell (where the site was the same) by 0.03 eV (2.2%), and more held layers by 0.04 eV (3.0%), where the percentages are of those energies' mean size.", "method": "Plane-wave PAW DFT in our DFT code. rev-vdW-DF2 made the structures and vibrations, from starts that learned potentials proposed, and r²SCAN+rVV10, optB88-vdW and RPBE are single points on those structures. optB88-vdW is close kin to rev-vdW-DF2, so their agreement shows little, and RPBE has no dispersion, so it binds large fragments too weakly. A star marks what is adsorbed. Each fragment is alone in its cell on a clean face, where a film that grows is crowded and rough. Energies are electronic, with no zero-point energy unless they say so. The slab is Cu100, with its lowest 50 atoms held, in a cell of 1.41 nm² by 25 Å, with a dipole correction. Its k-mesh is 2×2 shifted for structures and 3×3 shifted for energies, which are extrapolated from a Gaussian smearing of 0.2 eV. Each energy had a search for lower electronic states. rev-vdW-DF2's also tested for a magnet, and the other methods have spin only where it found one. Wavenumbers are with the slab held still, so by the reduced mass the stretch of a bond to one of its atoms is too low, by up to about half where that atom is much the lighter. Reactants and products are each at their lowest found, and apart, from runs that aren't among those timed here. For a metal complex that any cycle doses, a whole silane, H2, O2, O3 and N2O, that is only among the forms in which it lands from the gas. Atoms count as bonded within 1.22 times the sum of their covalent radii plus 0.1 Å, and hollows of different stacking aren't told apart.", "search": "The learned potential PET-MAD began 96 scans, and refined the lowest, which it also tried at 72 other places. Another learned potential climbed from 32 copies of the lowest tops. DFT tried 2 of the lowest paths, and a lower one may exist. Moves between sites and conformers are taken to be faster than the step. One calculator jumped between all these structures, which is the likely cause of any warning on its trajectory's energy. This is a second and harder search, whose top is given in place of the first one's.", "known_errors": ["Against 15 barriers of small molecules on Ru, Rh, Ir and NiAl, derived from measurements (three are those of functionals that match molecular beams, one of them RPBE), the mean absolute error was 0.41 eV (46% of the mean size) in rev-vdW-DF2, 0.50 (55%) in r²SCAN+rVV10, 0.35 (39%) in optB88-vdW and 0.16 (18%) in RPBE. On average rev-vdW-DF2 put the 7 from the gas 0.56 eV (77%) too low, the 5 splittings on the surface 0.29 eV (31%) too low and the 3 recombinations 0.28 eV (22%) too high. In rev-vdW-DF2, 29 differences between them of over 0.2 eV (0.87 on average) were 58% off, and 86% had the right sign. So rev-vdW-DF2 missed our pass mark (0.2 eV and 25%, with differences under 50% off and 85% right in sign). RPBE met it. Trends between faces are barely tested. No measured case had a halogen, a precursor or a large ligand, or was on Mo or a silicide.", "In all 26 whole reactions that were checked against tabulated enthalpies (of metal halides, carbonyls and RuO₄), all four methods put the way from the gaseous precursor to the film too far uphill, by a mean 1.6 to 1.9 eV a molecule (47% to 57% of the mean size). Their spread doesn't show this error, and how it's shared among the steps is unknown.", "A random 162 steps were searched again on PET-MAD alone, about three times as hard and from another seed. In rev-vdW-DF2 its top was over 0.1 eV lower (about 14% of a typical barrier) in 24, and that much higher in 11. Only 10 of the lower ones were converged saddles that lead to the products, and those were at most 0.5 eV lower.", "As a test of the program alone, VASP made r²SCAN+rVV10 single points on the same structures for 1099 steps of smaller fragments without spin. Its barriers differed from our DFT code's by a mean 0.004 eV (0.6% of their mean size), and by at most 0.03."], "outcome": "The top is a saddle that was converged on DFT's forces, with a negative curvature along its mode. DFT relaxations from its two sides gave the structures before and after it. Those could stop at 0.05 eV/Å, so either may be a shelf and no true minimum.", "top_above_the_reactants_eV": {"rev-vdW-DF2": 0.84, "r²SCAN+rVV10": 1.07, "optB88-vdW": 0.87, "RPBE": 0.67, "range": "0.40 eV, 46% of their mean size (0.23 eV without RPBE)"}, "reaction_energy_eV": {"rev-vdW-DF2": 0.15, "r²SCAN+rVV10": 0.53, "optB88-vdW": 0.25, "RPBE": -0.54, "range": "1.07 eV, 291% of their mean size (0.38 eV without RPBE)", "signs": "differ, but only by RPBE's"}, "rates": {"about": "By transition-state theory, at kT/h over the highest in free energy of the top and the two sides, with no tunnelling, diffusion or count of equivalent paths. Where two fragments meet, a constant is per site, and is to be multiplied by both coverages. The adsorbate's atoms vibrate harmonically on a rigid slab, with imaginary modes and those under 50 cm⁻¹ raised to that, which understates the entropy of what is loosely bound.", "°C": [200, 300, 400], "forward": {"rev-vdW-DF2_zero_point_change_to_the_top_eV": -0.08, "rev-vdW-DF2_prefactor_over_the_top_at_300_°C_per_s": "1.9e+13", "log10_rate_constant_per_s": {"rev-vdW-DF2": [5.1, 6.6, 7.7], "r²SCAN+rVV10": [2.7, 4.6, 6.0], "optB88-vdW": [4.8, 6.3, 7.4], "RPBE": [6.9, 8.1, 8.9], "range": [4.2, 3.5, 2.9], "range_without_RPBE": [2.4, 2.0, 1.7]}}, "backward": {"rev-vdW-DF2_zero_point_change_to_the_top_eV": -0.23, "rev-vdW-DF2_prefactor_over_the_top_at_300_°C_per_s": "4.5e+12", "log10_rate_constant_per_s": {"rev-vdW-DF2": [7.7, 8.6, 9.3], "r²SCAN+rVV10": [9.3, 10.0, 10.5], "optB88-vdW": [8.4, 9.3, 9.9], "RPBE": [2.1, 4.0, 5.4], "range": [7.2, 6.0, 5.1], "range_without_RPBE": [1.6, 1.4, 1.2]}}}, "in_rev-vdW-DF2": {"apart": {"Cu(hfac)2*": "Cu to 3 Cu; O to 1 Cu; O to 2 Cu", "H*": "H to 3 Cu", "Cu(hfac)*": "Cu to 3 Cu", "Hhfac*": "no bond to the slab"}, "along_the_path": {"before": {"eV_against_the_top_on_the_structures_mesh": -0.74, "parting_Cu1–O2_Å": 2.04, "forming_O2–H30_Å": 2.95, "bonded": "Cu to 3 Cu; O to 1 Cu; H to 3 Cu"}, "top": {"eV_against_the_top_on_the_structures_mesh": 0.0, "parting_Cu1–O2_Å": 2.4, "forming_O2–H30_Å": 1.35, "bonded": "Cu to 3 Cu; O to 1 Cu"}, "after": {"eV_against_the_top_on_the_structures_mesh": -0.83, "parting_Cu1–O2_Å": 2.72, "forming_O2–H30_Å": 1.03, "bonded": "Cu to 3 Cu"}}, "at_the_top": {"bonds_to_the_slab_Å": {"Cu1–Cu(s)": [2.43, 2.44, 2.5], "O7–Cu(s)": [2.2]}, "own_bonds_Å": {"O2–C3": 1.29, "C3–C4": 1.39, "C4–C6": 1.41, "C6–O7": 1.26, "C6–C8": 1.55, "C8–F9": 1.35, "C8–F10": 1.34, "C8–F11": 1.37, "C3–C12": 1.54, "C12–F13": 1.35, "C12–F14": 1.35, "C12–F15": 1.35, "Cu1–O16": 1.99, "O16–C17": 1.27, "C17–C18": 1.4, "C18–C20": 1.4, "Cu1–O21": 1.99, "C20–O21": 1.27, "C20–C22": 1.55, "C22–F23": 1.35, "C22–F24": 1.36, "C22–F25": 1.34, "C17–C26": 1.55, "C26–F27": 1.35, "C26–F28": 1.35, "C26–F29": 1.36}, "bader_charge_e": -0.81, "bader_charges_e": {"Cu1": 0.58, "O2": -1.07, "C3": 0.76, "C4": -0.01, "C6": 0.84, "O7": -1.12, "C8": 1.75, "F9": -0.62, "F10": -0.63, "F11": -0.63, "C12": 1.76, "F13": -0.63, "F14": -0.62, "F15": -0.62, "O16": -1.1, "C17": 0.83, "C18": -0.03, "C20": 0.84, "O21": -1.1, "C22": 1.74, "F23": -0.63, "F24": -0.64, "F25": -0.62, "C26": 1.74, "F27": -0.63, "F28": -0.62, "F29": -0.64}, "work_function_eV": {"clean": 5.04, "with_it": 5.39}, "d_band_centre_of_the_bonded_atoms_when_clean_eV": -2.45, "largest_move_of_a_slab_atom_Å": 0.1, "wavenumbers_cm-1": "1179i 7 11 14 17 18 21 24 27 32 34 45 48 56 64 82 87 94 103 111 124 131 147 160 162 199 229 233 245 246 247 252 299 301 309 335 341 366 419 426 455 477 482 489 500 503 533 551 556 560 562 636 648 687 705 709 712 723 746 779 783 804 822 827 918 923 1037 1040 1056 1062 1079 1087 1122 1124 1129 1133 1136 1156 1204 1207 1259 1274 1415 1449 1503 1518 1549 1583 3132 3156", "structure_Å": "Cu1 0.00 0.00 1.92; O2 -2.29 0.04 2.62; C3 -3.14 -0.32 3.52; C4 -4.42 0.18 3.74; H5 -4.96 -0.20 4.60; C6 -5.00 1.25 3.02; O7 -4.60 1.76 1.94; C8 -6.31 1.84 3.60; F9 -6.38 1.74 4.95; F10 -6.45 3.13 3.26; F11 -7.38 1.15 3.09; C12 -2.60 -1.42 4.45; F13 -3.44 -1.74 5.45; F14 -2.38 -2.55 3.72; F15 -1.42 -1.05 5.00; O16 0.53 1.63 2.93; C17 1.52 1.60 3.73; C18 2.25 0.49 4.17; H19 3.08 0.66 4.85; C20 1.99 -0.83 3.77; O21 1.10 -1.26 2.99; C22 2.94 -1.94 4.29; F23 3.76 -1.53 5.27; F24 3.72 -2.38 3.26; F25 2.24 -3.00 4.74; C26 1.96 3.00 4.21; F27 2.94 2.97 5.13; F28 0.91 3.67 4.73; F29 2.42 3.72 3.15; H30 -2.64 0.08 1.32; Cu(s) -1.36 0.80 -0.02; Cu(s) -0.10 -1.45 -0.03; Cu(s) 1.20 0.80 -0.05; Cu(s) -3.90 0.77 0.10"}}, "notes": ["Whatever has over nine atoms other than H is in a wider cell than the rest. Each energy is taken against its own cell's clean slab."], "run_times": ["a search for a fragment's poses with the learned potential PET-MAD (129 atoms): 11,131 s on 16 vCPUs (Intel Xeon Platinum 8488C).", "a search for a step's saddles with the learned potential PET-MAD (130 atoms): 12,728 s on 16 vCPUs (AMD EPYC 9755).", "rev-vdW-DF2 search for a saddle and its ends in our DFT code, with the learned potential PET-MAD choosing the steps, 3 runs (130 atoms): 3,529 to 12,911 s each on 16 vCPUs (AMD EPYC, AMD EPYC 9755).", "rev-vdW-DF2 relaxation of a slab in our DFT code (100 atoms): 52 s on 16 vCPUs (AMD EPYC).", "rev-vdW-DF2 single point on a slab in our DFT code, with a search for lower electronic states, 2 runs (100 atoms): 39 to 812 s each on 16 vCPUs (AMD EPYC, Intel Xeon).", "r²SCAN+rVV10 single point on a slab in our DFT code, with a search for lower electronic states, 2 runs (100 to 130 atoms): 264 to 333 s each on 16 vCPUs (AMD EPYC).", "optB88-vdW single point on a slab in our DFT code, with a search for lower electronic states, 2 runs (100 to 130 atoms): 157 to 194 s each on 16 vCPUs (AMD EPYC, Intel Xeon).", "RPBE single point on a slab in our DFT code, with a search for lower electronic states, 2 runs (100 to 130 atoms): 108 to 118 s each on 16 vCPUs (AMD EPYC, Intel Xeon).", "searches for saddles and their ends with a learned potential, and not DFT (130 atoms): 34 s on one shared H100.", "rev-vdW-DF2 relaxation of a held top in our DFT code, with the learned potential PET-MAD choosing the steps (130 atoms): 176 s on 16 vCPUs (AMD EPYC).", "a run of our DFT code that needed more memory (130 atoms): 1,222 s on 16 vCPUs (AMD EPYC).", "rev-vdW-DF2 single point on a slab in our DFT code, with a search for lower electronic states (130 atoms): 320 s on 32 vCPUs (AMD EPYC).", "rev-vdW-DF2 force constants of an adsorbate by finite differences in our DFT code, 5 runs (130 atoms): 1,043 to 1,901 s each on 16 vCPUs (AMD EPYC, Intel Xeon)."]}